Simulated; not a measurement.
{"formula": "In2S3", "space_group": "C2/m", "property": "orbital make-up of the electronic states", "method": {"name": "r²SCAN, with Löwdin's projections of the states", "program": "our DFT code", "known_error": "In our tests on 61 crystals, our DFT code and VASP agreed within 0.05 eV on a centre and 1 point on a share nine times in ten, but another choice of orbitals often changes a share by 10 to 60% of itself, and typically moves a centre by 0.1 eV, or by 0.3 for an early metal's d and 0.7 for a metal's p."}, "notes": ["Our DFT code projects the states on free atoms' orbitals, made orthogonal by Löwdin's method, and our own script averages over energy, so counts and shares are approximate.", "A shell's centre is the mean energy of the middle 80% of its filled states, over all its element's atoms, and its marks are the means around their 10% and 90% points. Its count includes its share of the bonds, so a formally empty shell has one too.", "Energies are from the valence-band top, and states are counted down to −17 eV. A shell may have gaps between its marks, so its centre is a mean and needn't be a level. Weight in a distant band can pull a mark far out, and the centre too.", "The shares of the highest filled and the lowest empty state are means over any states that are degenerate with them. Those within 0.3 eV can differ, since a flatter band nearby can outweigh that state.", "The rest of the states lies in shells that aren't named, such as most elements' outer s, or in no orbital, as between the atoms.", "These states are calculated without spin–orbit coupling, which would split In 5p.", "The remaining notes are on the crystal's structure and ground state.", "The gap in r²SCAN is typically 20 to 30% too narrow, by our tests."], "values": {"filled_shells": {"In 5s": {"electrons_per_atom": 0.9, "centre_eV": -5.55, "lower_mark_eV": -12.2, "upper_mark_eV": -3.2}, "In 5p": {"electrons_per_atom": 1.5, "centre_eV": null, "lower_mark_eV": null, "upper_mark_eV": -1.3}, "S 3p": {"electrons_per_atom": 4.6, "centre_eV": -1.93, "lower_mark_eV": -4.8, "upper_mark_eV": -0.3}}, "shares_within_0.3_eV_of_the_valence_band_top_percent": {"S 3p": 97, "In 5p": 1, "the rest": 2}, "shares_within_0.3_eV_of_the_conduction_band_bottom_percent": {"In 5s": 46, "S 3p": 37, "In 5p": 9, "the rest": 8}, "shares_of_the_highest_filled_state_percent": {"S 3p": 98, "the rest": 2}, "shares_of_the_lowest_empty_state_percent": {"In 5s": 47, "S 3p": 32, "In 5p": 12, "the rest": 9}}, "structure": {"cell": {"a": 6.575, "b": 11.39, "c": 6.594, "beta": 109.81}, "sites": [["In", "2a", 0, 0, 0], ["In", "2d", 0, 0.5, 0.5], ["In", "4g", 0, 0.3419, 0], ["S", "4i", 0.2615, 0, 0.7434], ["S", "8j", 0.2478, 0.3397, 0.7711]], "relaxed_in": "r²SCAN", "starting_structure": "a calculated one from the Alexandria database"}, "ground_state": {"method": "r²SCAN", "program": "our DFT code", "energy_above_hull_meV_per_atom": 32, "magnetic_order": "none"}, "notes_on_the_results": {"notes": ["Part of In 5p lies far down, among the s bands, which pull its lower mark down to −12.6 eV, and can pull its centre too, which comes out at −5.75 eV, so neither is given as a value.", "The remaining notes are on the crystal's structure and ground state.", "The crystal lies 32 meV per atom above another structure of this formula, a measured one (COD 4000813) in space group I4_1/amd."]}, "run_times": {"this_property": ["Our DFT code, r²SCAN single point with density of states (10 atoms, 100 k-points, 900-point k-mesh for the density of states): 21 s on 16 vCPUs (Intel Xeon)."]}}